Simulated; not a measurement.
{"formula": "In2Se2S", "space_group": "C2/m", "property": "Raman spectrum", "method": {"name": "harmonic modes at Γ, from force constants by displacements in r²SCAN+rVV10, and Born charges and Raman tensors by perturbation theory in r²SCAN, with Placzek's formula for a powder's areas at 532 nm and 300 K, off resonance", "program": "The DFT code, with our own scripts for the modes, their symmetries and their areas", "known_error": "In our tests on 40 insulators, half of 110 measured Raman lines were met within 1.4%, and nine in ten within 7%; the line of largest area was the one that is measured strongest in 8 of 10 crystals (whose spectra we took from memory), and no efficiency was set against a measured one."}, "notes": ["Strongest means of largest area. Widths aren't calculated, and a narrow line may stand taller.", "Only a few kinds of bond are examined in naming a mode's motion, so it may also stretch others.", "The remaining notes are on the crystal's structure and ground state.", "The gap in r²SCAN+rVV10 is typically 20 to 30% too narrow, by our tests."], "caution": "Some of these results are doubtful; see the notes after them.", "values": {"lines_allowed_by_symmetry": 15, "strongest_line_cm-1": 82, "strongest_line_percent_of_area": 29, "strongest_line_efficiency_1e-9_per_cm_per_sr": 3200, "total_efficiency_1e-9_per_cm_per_sr": 11000, "lines": [{"frequency_cm-1": 23, "symmetry": "Ag", "area_percent_of_strongest": null, "kinetic_energy_and_motion": "In 56%, Se 41%"}, {"frequency_cm-1": 37, "symmetry": "Bg", "area_percent_of_strongest": null, "kinetic_energy_and_motion": "In 60%, Se 37%"}, {"frequency_cm-1": 56, "symmetry": "Bg", "area_percent_of_strongest": 18, "kinetic_energy_and_motion": "In 65%, Se 33%"}, {"frequency_cm-1": 58, "symmetry": "Ag", "area_percent_of_strongest": 24, "kinetic_energy_and_motion": "In 72%, Se 24%"}, {"frequency_cm-1": 82, "symmetry": "Ag", "area_percent_of_strongest": 100, "kinetic_energy_and_motion": "Se 54%, In 43%"}, {"frequency_cm-1": 85, "symmetry": "Ag", "area_percent_of_strongest": 12, "kinetic_energy_and_motion": "In 56%, Se 44%"}, {"frequency_cm-1": 106, "symmetry": "Bg", "area_percent_of_strongest": 26, "kinetic_energy_and_motion": "S 76%, Se 22%; stretches In–S"}, {"frequency_cm-1": 138, "symmetry": "Ag", "area_percent_of_strongest": 14, "kinetic_energy_and_motion": "Se 65%, In 31%; stretches In–Se"}, {"frequency_cm-1": 167, "symmetry": "Bg", "area_percent_of_strongest": 2, "kinetic_energy_and_motion": "Se 44%, In 38%, S 18%; stretches In–Se"}, {"frequency_cm-1": 179, "symmetry": "Ag", "area_percent_of_strongest": 79, "kinetic_energy_and_motion": "In 45%, Se 34%, S 21%; stretches In–Se"}, {"frequency_cm-1": 198, "symmetry": "Ag", "area_percent_of_strongest": 48, "kinetic_energy_and_motion": "Se 65%, In 27%; stretches In–Se"}, {"frequency_cm-1": 201, "symmetry": "Bg", "area_percent_of_strongest": 4, "kinetic_energy_and_motion": "Se 65%, In 35%; stretches In–Se"}, {"frequency_cm-1": 222, "symmetry": "Ag", "area_percent_of_strongest": 7, "kinetic_energy_and_motion": "S 45%, In 35%, Se 20%; stretches In–S and In–Se"}, {"frequency_cm-1": 243, "symmetry": "Ag", "area_percent_of_strongest": 10, "kinetic_energy_and_motion": "Se 53%, In 30%, S 17%; stretches In–Se"}, {"frequency_cm-1": 321, "symmetry": "Ag", "area_percent_of_strongest": 4, "kinetic_energy_and_motion": "S 93%; stretches In–S"}], "optical_modes_by_where_symmetry_allows_them": {"Raman": "10Ag + 5Bg", "infrared": "4Au + 8Bu"}, "mean_electronic_permittivity": 6.89}, "structure": {"cell": {"a": 20.118, "b": 3.967, "c": 6.797, "beta": 88.14}, "sites": [["In", "4i", 0.1189, 0, 0.4444], ["In", "4i", 0.3357, 0, -0.0011], ["Se", "4i", 0.1009, 0, 0.8141], ["Se", "4i", 0.4396, 0, 0.7226], ["S", "4i", 0.2209, 0, 0.2099]], "relaxed_in": "r²SCAN+rVV10", "starting_structure": "a calculated one from the Alexandria database"}, "ground_state": {"method": "r²SCAN+rVV10", "program": "dft", "energy_above_hull_meV_per_atom": 45, "magnetic_order": "none"}, "notes_on_the_results": {"notes": ["Its lines under 50 cm⁻¹ aren't counted among the strongest, in the shares or in the efficiencies. They lie close to the laser's own line, and their areas go nearly as the inverse square of an unsure frequency. As calculated, and in percent of the strongest line above 50 cm⁻¹, those areas are 66 at 23 and 27 at 37 cm⁻¹.", "The line at 179 cm⁻¹ is 79% as strong as the strongest, so the calculation's error could make them change places.", "In the vibration at 82 cm⁻¹, with the largest move of an atom taken as 0.1 Å, the first-order changes of length include −0.01 to +0.11 Å for In–S (2.56 to 2.71 Å long, and changing most at 2.68).", "For the three strongest lines above 50 cm⁻¹, the sites with at least 15% of the kinetic energy are: In2 (37%), Se1 (29%) and Se2 (25%) in the Ag line at 82 cm⁻¹; In1 (23%), In2 (22%), S (21%) and Se2 (20%) in the Ag line at 179 cm⁻¹; Se2 (40%) and Se1 (25%) in the Ag line at 198 cm⁻¹. An element's sites are numbered in the structure's order.", "With a least direct gap of only 1.72 eV in r²SCAN+rVV10, the Raman strengths are rough, and in our test a gap of 1.2 eV gave ZnO the wrong strongest line. They grow fast as a gap narrows, so any error in the gap shows in them, and a laser of 2.33 eV that is near the real gap, or above it, gives other strengths, by resonance.", "A separate calculation of its harmonic spectrum, by frozen waves, found no imaginary mode at its own wavevectors.", "The remaining notes are on the crystal's structure and ground state.", "The crystal's relaxation moved far from the starting structure."]}, "run_times": {"this_property": ["r²SCAN+rVV10 finite-difference Γ-point phonons with their ground state (10 atoms, 60 k-points): 65 s on 16 vCPUs (AMD EPYC).", "r²SCAN DFPT permittivity and Born charges with their ground state (10 atoms, 60 k-points, further k-points of its own for the field's response): 71 s on 16 vCPUs (AMD EPYC).", "r²SCAN DFPT Raman tensors and χ⁽²⁾ with their ground state (10 atoms, 36 k-points, 288-point k-mesh for the density and further k-points of its own for the field's response): 7.5 min on 16 vCPUs (AMD EPYC).", "Together these used 2.6 vCPU-hours."]}}